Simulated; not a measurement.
{"formula": "CsVMo2O8", "space_group": "P-3m1", "property": "electronic permittivity and Born charges", "method": {"name": "HSE06 perturbation theory, with the ions held, on the structure from r²SCAN+U (U = 1 eV on V and 2.7 eV on Mo), in its magnetic order and averaged over that order's domains", "program": "dft", "known_error": "In our tests of HSE06 on 15 magnetic insulators, beside four in which it gave no value or didn't finish, the electronic permittivity was typically 6% from the measured one, and no crystal's mean error was much over 10%, except in two compounds of Eu, whose values were 20 and 51% too high."}, "notes": ["The indices and the reflectance, at normal incidence, hold well below the gap and above the vibrations, and the polarisability is by Clausius and Mossotti's relation. A single permittivity is a mean over directions, and the single index and the reflectance follow from the mean electronic permittivity. The principal indices are listed lowest first, and the birefringence is their spread.", "Tensors have x along a and y in the plane of a and b, and a Born tensor is that of the atom at its site's listed position, with a row for each direction of the field. An element's sites are numbered in the structure's order.", "The structure's stability wasn't tested in HSE06.", "The remaining notes are on the crystal's structure and ground state.", "In our tests on oxides, the gap in r²SCAN with a U missed measured ones by 0.5 eV on average, and was about as often too wide as too narrow.", "r²SCAN+U can choose the wrong magnetic order, or give one to a crystal that really has none."], "caution": "Some of these results are doubtful; see the notes after them.", "structure": {"cell": {"a": 5.716, "c": 8.041}, "sites": [["Cs", "1a", 0, 0, 0], ["V", "1b", 0, 0, 0.5], ["Mo", "2d", "1/3", "2/3", 0.2863], ["O", "2d", "1/3", "2/3", 0.072], ["O", "6i", 0.1625, 0.8375, 0.3554]], "relaxed_in": "r²SCAN+U (U = 1 eV on V and 2.7 eV on Mo)", "starting_structure": "a measured one from the Crystallography Open Database"}, "values": {"electronic_permittivity": 3.2, "refractive_index": 1.79, "principal_refractive_indices": [1.706, 1.827, 1.827], "birefringence": 0.121, "reflectance_below_the_gap": 0.08, "electronic_polarisability_Å3_per_formula_unit": 23.0, "electronic_permittivity_tensor": [[3.34, 0, 0], [0, 3.34, 0], [0, 0, 2.91]], "born_charges_e": [{"site": "Cs", "mean": 1.36, "tensor": [[1.29, 0, 0], [0, 1.29, 0], [0, 0, 1.5]]}, {"site": "V", "mean": 4.79, "tensor": [[5.3, 0, 0], [0, 5.3, 0], [0, 0, 3.77]]}, {"site": "Mo", "mean": 4.34, "tensor": [[4.68, 0, 0], [0, 4.68, 0], [0, 0, 3.68]]}, {"site": "O1", "mean": -1.35, "tensor": [[-0.67, 0, 0], [0, -0.67, 0], [0, 0, -2.72]]}, {"site": "O2", "mean": -2.02, "tensor": [[-3.28, 1.47, 1.15], [1.47, -1.58, -0.67], [0.87, -0.5, -1.2]]}]}, "ground_state": {"method": "r²SCAN+U", "program": "dft", "energy_above_hull_meV_per_atom": 5, "magnetic_order": "antiferromagnetic"}, "notes_on_the_results": {"notes": ["Where the gap without exact exchange is narrow or closed, as it is here, HSE06's electronic permittivity can be far off."]}, "run_times": {"this_property": ["HSE06 single point (24 atoms, 24 k-points, spin-polarised): 17 min on 16 vCPUs (AMD EPYC).", "HSE06 DFPT permittivity and Born charges with their ground state (24 atoms, 24 k-points, further k-points of its own for the field's response, spin-polarised): 14 min on 32 vCPUs (AMD EPYC).", "Together these used 12 vCPU-hours."]}}